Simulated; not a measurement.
{"formula": "LiBa2ReN4", "space_group": "P2_1/m", "property": "point defect", "of": {"defect": "Tb on Li's site"}, "method": {"name": "r²SCAN supercell at one k-point, searched from several starting structures in PBEsol, corrected for its size, and set against HSE06's band edges, with the 4f electrons of Tb held in the core, as many as Tb³⁺ has", "program": "VASP 6.6.1, with our DFT code for the band edges and the permittivity, and pydefect 0.10.1 for the correction", "known_error": "This sort of defect wasn't checked systematically, but donors' levels deeper than 0.1 eV were 0.4 eV from measured ones on average, and anion vacancies' 0.6 eV; any level at which the 4f shell of Tb gains or loses an electron is missing, and so is any charge that needs one; formation energies were 0.5 eV off for Schottky and Frenkel pairs, nearly all in halides, and a like calculation of neutral oxygen vacancies was 0.8 eV off."}, "notes": ["Charges from +2 to 0 were calculated, in a supercell of 64 atoms whose images lie 10.1 Å apart. There, at one mean-value k-point, away from Γ, VASP relaxed ten defect structures with PBEsol, and then, with r²SCAN, the best at each charge that the defect held. A relaxation stops, often at its first step in the second functional, once it is predicted to gain under 4 meV more in the first or 8 meV in the second, and that gain is counted. One that runs out of steps may have up to 50 meV left. The size correction (after Kumagai and Oba) uses a static permittivity of 12.5 to 14.1 by axis.", "The remaining notes are on the crystal's structure and ground state.", "The gap in r²SCAN is typically 20 to 30% too narrow, by our tests."], "caution": "Some of these results are doubtful; see the notes after them.", "values": {"host_band_gap_eV": 2.82, "stable_charges": [2, 1, 0], "further_charges_may_be_stable": true, "transition_levels": [{"charges": "+2/+1", "above_valence_band_eV": 2.61, "below_conduction_band_eV": 0.21, "kind": "shallow donor"}, {"charges": "+1/0", "above_valence_band_eV": 2.77, "below_conduction_band_eV": 0.05, "kind": "shallow donor"}], "formation_energy_with_fermi_level_at_valence_band_top_eV": {"+2": -2.9, "+1": -0.29, "0": 2.48}, "formation_energy_with_fermi_level_in_mid_gap_eV": -0.08, "growth_for_these_energies": {"favours_the_defect": "most", "chemical_potentials_from_elements_at_0_K_eV": {"Tb": -2.85, "Li": -1.48}, "in_equilibrium_with": ["N₂ gas at 1000 K and 1 bar", "elemental Re", "solid Ba₃ReN₄ (structure by analogy)", "solid TbN from the Materials Project"]}}, "structure": {"cell": {"a": 6.54, "b": 6.002, "c": 7.485, "beta": 109.71}, "sites": [["Li", "2e", 0.15, 0.25, 0.3644], ["Ba", "2e", 0.6912, 0.25, 0.4217], ["Ba", "2e", 0.7647, 0.25, 0.946], ["Re", "2e", 0.2073, 0.25, 0.7861], ["N", "2e", 0.3727, 0.25, 0.0337], ["N", "2e", 0.3793, 0.25, 0.6343], ["N", "4f", 0.032, 0.0077, 0.7347]], "relaxed_in": "r²SCAN", "starting_structure": "a calculated one from the Materials Project"}, "ground_state": {"method": "r²SCAN", "program": "our DFT code", "energy_above_hull_meV_per_atom": 0, "magnetic_order": "none"}, "notes_on_the_results": {"notes": ["Aligned by the mean electrostatic potential, HSE06's valence-band top lies 0.46 eV below r²SCAN's, and its conduction-band bottom 0.23 eV above r²SCAN's, whose gap is 2.13 eV with the supercell's settings. These values leave out spin–orbit coupling, which hardly changes the ground state's gap. Unless it is said below, a deep level stays put while those edges move, so its depth changes by that edge's shift.", "The level (+2/+1) is shallow: no deeper state of its electron was found by a search that began in PBEsol, and a hydrogen-like model with a calculated band mass of 0.69 free-electron masses binds it by roughly 0.21 eV. The level (+1/0) is shallow: no deeper state of its electron was found by a search that began in PBEsol, and a hydrogen-like model with a calculated band mass of 0.69 free-electron masses binds it by roughly 0.052 eV.", "At a charge of +2, it has 4 N at 2.16 to 2.33 Å, where Li had 3 N at 1.94 to 2.07 Å, and lies 0.7 Å off the site.", "The 4f electrons of Tb are held in the core, so any band edge, level or trapping that they would bring is left out. No run was made at a negative charge, since the search stops where PBEsol shows no level of the defect's own for more electrons, so such a state isn't ruled out.", "N₂ is taken as no richer than at 1000 K and 1 bar, and all else is at 0 K. With the Fermi level less than 1.45 eV above the valence-band top its energy is below zero, so it would form until it had pushed the Fermi level back.", "Only the nearest neighbours are listed, so longer bonds may be left out. HSE06 often makes so wide a gap too narrow, by a few tenths of an eV or, in the widest, by over 2 eV, so levels may lie further from one edge or both than is given, and one just inside the true gap may be missed. The edges' error also passes into the formation energies of charged states, and of those with a shallow or localised carrier."]}, "run_times": {"this_property": ["Our DFT code, r²SCAN single point (16 atoms, 36 k-points): 10 s on 4 vCPUs (AMD EPYC).", "Our DFT code, HSE06 single point with band energies (16 atoms, 36 k-points, bands at 2 k-points): 1.7 min on 16 vCPUs (AMD EPYC).", "Our DFT code, r²SCAN single point with band energies (16 atoms, 80 k-points, bands at 4 k-points): 13 s on 4 vCPUs (AMD EPYC).", "Our DFT code, r²SCAN DFPT Γ-point phonons, permittivity and Born charges with their ground state (16 atoms, 60 k-points, further k-points of its own for the field's response): 42 s on 16 vCPUs (AMD EPYC).", "pydefect, finite-size charge corrections, 7 runs: 2 s each on 4 vCPUs (Intel Xeon), summing to 14 s.", "Its runs, timed or not, include those on the perfect crystal, and any on an element, but not those behind its hull of competing phases."]}}